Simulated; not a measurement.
{"material": "amorphous Nb₀.₇Ga₀.₃O₂.₂ on 4H-SiC", "family": "amorphous insulators on GaN and silicon carbide", "design": {"channel": "4H-SiC", "host": "Nb", "guest": "Ga", "share": 0.3, "nitrogen": 0}, "what": "one periodic stack of amorphous Nb₀.₇Ga₀.₃O₂.₂ and 4H-SiC(0001), with two interfaces", "formula": "Ga9Nb21C120H24O78Si120", "method": "Quenched from the melt with the learned potential PET-MAD, and partly relaxed in r²SCAN with the channel's inner planes held. The barriers use this stack's line-up, HSE06 edges for the channel, and dielectric-dependent PBE0 edges for the vibrating glass. The channel is two mirrored halves, whose backs are capped with hydrogen and face each other across a gap.", "check_against_measurements": {"summary": "Barriers for holes were compared with 18 photoemission values from three groups, mostly of simple oxides on GaN. A change of insulator within one group's values was 0.63 eV off, against 1.03 eV for predicting no change, but among the metal oxides alone it was hardly better than predicting no change. Barriers for electrons failed the same check (1.6 eV off, no better than no change), and oxynitrides, the interface's own dipole and the other properties are unchecked.", "properties": {"barrier for holes": {"bar": "missed, with an error in a change of 0.63 eV, where 0.5 was allowed and predicting no change gives 1.03", "least_change_taken_as_resolved": "0.65 eV"}}, "failed": {"barrier for electrons": "an error in a change of 1.63 eV, against a bar of 0.50 and 1.60 for predicting no change"}}, "known_limit": "Against 12 measured cases on GaN and SiC, ten of this method's conduction edges were within about 0.8 eV, as often high as low. MgO's was about 3 eV too low, and that of an oxide of Al and Ti 1.5 eV too high. So a change in the barrier for electrons between insulators was no better than predicting none.", "caveats": ["By our own rule, a cell is partly crystallised if its cations' strongest Bragg peak is over half a perfect crystal's. Glassy ones have 0.15 to 0.4 of it, and some lie between.", "The hybrid's gaps of these glasses can miss those of real films by about 2 eV either way. Silica's is 9.9 eV against a measured 8.9 (Afanas'ev and Stesmans, 2000), and MgO's barriers on GaN are 2.3 eV for holes and 0.1 for electrons, against a measured 1.2 and 2.8 (Supardan and colleagues, 2019)."], "quench_ps": 13.8, "partly_crystallised": false, "strongest_bragg_peak_of_the_cations": 0.305, "barriers_ev": {"electrons": 0.205, "holes": 2.325}, "r2scan_gap_at_one_k_point_ev": 1.951, "largest_force_left_ev_angstrom": 0.113, "structure_from_learned_potential": {"lattice_angstrom": [[9.228, 5.328, 0.0], [-9.228, 5.328, 0.0], [0.0, 0.0, 50.231]], "sites_fractional": [["Si", 0.9954, 0.4923, 0.5473], ["Si", 0.1673, 0.8348, 0.5467], ["Si", 0.0053, 0.0025, 0.5459], ["Si", 0.1711, 0.3366, 0.5455], ["Si", 0.3317, 0.6693, 0.5459], ["Si", 0.3367, 0.1683, 0.5449], ["Si", 0.5002, 0.5009, 0.5433], ["Si", 0.6636, 0.8322, 0.5442], ["Si", 0.5031, 0.0023, 0.5452], ["Si", 0.6643, 0.3338, 0.5448], ["Si", 0.8259, 0.667, 0.5474], ["Si", 0.8352, 0.1674, 0.546], ["C", 0.162, 0.6646, 0.5344], ["C", 0.3345, 0.9999, 0.5331], ["C", 0.1696, 0.1681, 0.5329], ["C", 0.334, 0.5042, 0.5327], ["C", 0.4988, 0.8346, 0.5326], ["C", 0.4994, 0.3334, 0.532], ["C", 0.6659, 0.6684, 0.5319], ["C", 0.8348, 0.9998, 0.5339], ["C", 0.6692, 0.1685, 0.533], ["C", 0.8325, 0.5019, 0.5345], ["C", 0.9987, 0.832, 0.5345], ["C", 0.0007, 0.3314, 0.5331], ["Si", 0.1653, 0.666, 0.4962], ["Si", 0.3334, 0.9997, 0.4955], ["Si", 0.1671, 0.1668, 0.4955], ["Si", 0.3331, 0.501, 0.4953], ["Si", 0.4994, 0.8333, 0.4953], ["Si", 0.4997, 0.3329, 0.4949], ["Si", 0.6669, 0.6672, 0.495], ["Si", 0.834, 0.0002, 0.4957], ["Si", 0.6673, 0.1671, 0.4955], ["Si", 0.8336, 0.5008, 0.4962], ["Si", 0.9996, 0.8327, 0.4962], ["Si", 0.9999, 0.333, 0.4957], ["C", 0.1667, 0.5, 0.483], ["C", 0.3333, 0.8333, 0.483], ["C", 0.1667, 1.0, 0.483], ["C", 0.3333, 0.3333, 0.483], ["C", 0.5, 0.6667, 0.483], ["C", 0.5, 0.1667, 0.483], ["C", 0.6667, 0.5, 0.483], ["C", 0.8333, 0.8333, 0.483], ["C", 0.6667, 1.0, 0.483], ["C", 0.8333, 0.3333, 0.483], ["C", 0.0, 0.6667, 0.483], ["C", 0.0, 0.1667, 0.483], ["Si", 0.1667, 0.5, 0.4453], ["Si", 0.3333, 0.8333, 0.4453], ["Si", 0.1667, 1.0, 0.4453], ["Si", 0.3333, 0.3333, 0.4453], ["Si", 0.5, 0.6667, 0.4453], ["Si", 0.5, 0.1667, 0.4453], ["Si", 0.6667, 0.5, 0.4453], ["Si", 0.8333, 0.8333, 0.4453], ["Si", 0.6667, 1.0, 0.4453], ["Si", 0.8333, 0.3333, 0.4453], ["Si", 0.0, 0.6667, 0.4453], ["Si", 0.0, 0.1667, 0.4453], ["C", 0.1667, 0.6667, 0.4328], ["C", 0.3333, 0.0, 0.4328], ["C", 0.1667, 0.1667, 0.4328], ["C", 0.3333, 0.5, 0.4328], ["C", 0.5, 0.8333, 0.4328], ["C", 0.5, 0.3333, 0.4328], ["C", 0.6667, 0.6667, 0.4328], ["C", 0.8333, 0.0, 0.4328], ["C", 0.6667, 0.1667, 0.4328], ["C", 0.8333, 0.5, 0.4328], ["C", 0.0, 0.8333, 0.4328], ["C", 0.0, 0.3333, 0.4328], ["Si", 0.1667, 0.6667, 0.3952], ["Si", 0.3333, 0.0, 0.3952], ["Si", 0.1667, 0.1667, 0.3952], ["Si", 0.3333, 0.5, 0.3952], ["Si", 0.5, 0.8333, 0.3952], ["Si", 0.5, 0.3333, 0.3952], ["Si", 0.6667, 0.6667, 0.3952], ["Si", 0.8333, 0.0, 0.3952], ["Si", 0.6667, 0.1667, 0.3952], ["Si", 0.8333, 0.5, 0.3952], ["Si", 0.0, 0.8333, 0.3952], ["Si", 0.0, 0.3333, 0.3952], ["C", 1.0, 0.5, 0.3828], ["C", 0.1667, 0.8333, 0.3828], ["C", 0.0, 0.0, 0.3828], ["C", 0.1667, 0.3333, 0.3828], ["C", 0.3333, 0.6667, 0.3828], ["C", 0.3333, 0.1667, 0.3828], ["C", 0.5, 0.5, 0.3828], ["C", 0.6667, 0.8333, 0.3828], ["C", 0.5, 1.0, 0.3828], ["C", 0.6667, 0.3333, 0.3828], ["C", 0.8333, 0.6667, 0.3828], ["C", 0.8333, 0.1667, 0.3828], ["Si", 1.0, 0.5, 0.3451], ["Si", 0.1667, 0.8333, 0.3451], ["Si", 0.0, 0.0, 0.3451], ["Si", 0.1667, 0.3333, 0.3451], ["Si", 0.3333, 0.6667, 0.3451], ["Si", 0.3333, 0.1667, 0.3451], ["Si", 0.5, 0.5, 0.3451], ["Si", 0.6667, 0.8333, 0.3451], ["Si", 0.5, 1.0, 0.3451], ["Si", 0.6667, 0.3333, 0.3451], ["Si", 0.8333, 0.6667, 0.3451], ["Si", 0.8333, 0.1667, 0.3451], ["C", 0.1667, 0.6667, 0.3325], ["C", 0.3333, 0.0, 0.3325], ["C", 0.1667, 0.1667, 0.3325], ["C", 0.3333, 0.5, 0.3325], ["C", 0.5, 0.8333, 0.3325], ["C", 0.5, 0.3333, 0.3325], ["C", 0.6667, 0.6667, 0.3325], ["C", 0.8333, 0.0, 0.3325], ["C", 0.6667, 0.1667, 0.3325], ["C", 0.8333, 0.5, 0.3325], ["C", 0.0, 0.8333, 0.3325], ["C", 0.0, 0.3333, 0.3325], ["H", 0.1667, 0.6667, 0.3112], ["H", 0.3333, 0.0, 0.3112], ["H", 0.1667, 0.1667, 0.3112], ["H", 0.3333, 0.5, 0.3112], ["H", 0.5, 0.8333, 0.3112], ["H", 0.5, 0.3333, 0.3112], ["H", 0.6667, 0.6667, 0.3112], ["H", 0.8333, 0.0, 0.3112], ["H", 0.6667, 0.1667, 0.3112], ["H", 0.8333, 0.5, 0.3112], ["H", 0.0, 0.8333, 0.3112], ["H", 0.0, 0.3333, 0.3112], ["Si", 0.9962, 0.4993, 0.0003], ["Si", 0.1629, 0.8331, 0.0008], ["Si", 0.9984, 0.0045, 0.0002], ["Si", 0.1672, 0.3368, 0.9989], ["Si", 0.3299, 0.6652, 0.9999], ["Si", 0.334, 0.1677, 0.0004], ["Si", 0.503, 0.5027, 0.9991], ["Si", 0.6634, 0.8374, 0.9987], ["Si", 0.4977, 0.0002, 0.9994], ["Si", 0.6664, 0.3332, 0.0002], ["Si", 0.8317, 0.6709, 0.0005], ["Si", 0.8324, 0.1708, 0.0], ["C", 0.1637, 0.6659, 0.0125], ["C", 0.3316, 0.9995, 0.0124], ["C", 0.1674, 0.1702, 0.0119], ["C", 0.334, 0.5005, 0.0118], ["C", 0.4958, 0.8333, 0.012], ["C", 0.5007, 0.3348, 0.0125], ["C", 0.6659, 0.6712, 0.0122], ["C", 0.8313, 0.003, 0.0123], ["C", 0.6647, 0.1663, 0.0126], ["C", 0.8315, 0.5018, 0.0126], ["C", 0.9985, 0.8371, 0.0128], ["C", 0.0003, 0.3352, 0.0125], ["Si", 0.1662, 0.6664, 0.0501], ["Si", 0.3333, 0.9998, 0.05], ["Si", 0.1669, 0.1677, 0.0498], ["Si", 0.3335, 0.4999, 0.0497], ["Si", 0.4993, 0.8333, 0.0497], ["Si", 0.5003, 0.3338, 0.05], ["Si", 0.6664, 0.6677, 0.0498], ["Si", 0.8327, 0.0004, 0.0499], ["Si", 0.6663, 0.1664, 0.0501], ["Si", 0.8329, 0.5001, 0.0501], ["Si", 0.9996, 0.8341, 0.0502], ["Si", 0.0002, 0.3336, 0.05], ["C", 0.1667, 0.5, 0.0625], ["C", 0.3333, 0.8333, 0.0625], ["C", 0.1667, 1.0, 0.0625], ["C", 0.3333, 0.3333, 0.0625], ["C", 0.5, 0.6667, 0.0625], ["C", 0.5, 0.1667, 0.0625], ["C", 0.6667, 0.5, 0.0625], ["C", 0.8333, 0.8333, 0.0625], ["C", 0.6667, 1.0, 0.0625], ["C", 0.8333, 0.3333, 0.0625], ["C", 0.0, 0.6667, 0.0625], ["C", 0.0, 0.1667, 0.0625], ["Si", 0.1667, 0.5, 0.1003], ["Si", 0.3333, 0.8333, 0.1003], ["Si", 0.1667, 1.0, 0.1003], ["Si", 0.3333, 0.3333, 0.1003], ["Si", 0.5, 0.6667, 0.1003], ["Si", 0.5, 0.1667, 0.1003], ["Si", 0.6667, 0.5, 0.1003], ["Si", 0.8333, 0.8333, 0.1003], ["Si", 0.6667, 1.0, 0.1003], ["Si", 0.8333, 0.3333, 0.1003], ["Si", 0.0, 0.6667, 0.1003], ["Si", 0.0, 0.1667, 0.1003], ["C", 0.1667, 0.6667, 0.1128], ["C", 0.3333, 0.0, 0.1128], ["C", 0.1667, 0.1667, 0.1128], ["C", 0.3333, 0.5, 0.1128], ["C", 0.5, 0.8333, 0.1128], ["C", 0.5, 0.3333, 0.1128], ["C", 0.6667, 0.6667, 0.1128], ["C", 0.8333, 0.0, 0.1128], ["C", 0.6667, 0.1667, 0.1128], ["C", 0.8333, 0.5, 0.1128], ["C", 0.0, 0.8333, 0.1128], ["C", 0.0, 0.3333, 0.1128], ["Si", 0.1667, 0.6667, 0.1504], ["Si", 0.3333, 0.0, 0.1504], ["Si", 0.1667, 0.1667, 0.1504], ["Si", 0.3333, 0.5, 0.1504], ["Si", 0.5, 0.8333, 0.1504], ["Si", 0.5, 0.3333, 0.1504], ["Si", 0.6667, 0.6667, 0.1504], ["Si", 0.8333, 0.0, 0.1504], ["Si", 0.6667, 0.1667, 0.1504], ["Si", 0.8333, 0.5, 0.1504], ["Si", 0.0, 0.8333, 0.1504], ["Si", 0.0, 0.3333, 0.1504], ["C", 1.0, 0.5, 0.1628], ["C", 0.1667, 0.8333, 0.1628], ["C", 0.0, 0.0, 0.1628], ["C", 0.1667, 0.3333, 0.1628], ["C", 0.3333, 0.6667, 0.1628], ["C", 0.3333, 0.1667, 0.1628], ["C", 0.5, 0.5, 0.1628], ["C", 0.6667, 0.8333, 0.1628], ["C", 0.5, 1.0, 0.1628], ["C", 0.6667, 0.3333, 0.1628], ["C", 0.8333, 0.6667, 0.1628], ["C", 0.8333, 0.1667, 0.1628], ["Si", 1.0, 0.5, 0.2005], ["Si", 0.1667, 0.8333, 0.2005], ["Si", 0.0, 0.0, 0.2005], ["Si", 0.1667, 0.3333, 0.2005], ["Si", 0.3333, 0.6667, 0.2005], ["Si", 0.3333, 0.1667, 0.2005], ["Si", 0.5, 0.5, 0.2005], ["Si", 0.6667, 0.8333, 0.2005], ["Si", 0.5, 1.0, 0.2005], ["Si", 0.6667, 0.3333, 0.2005], ["Si", 0.8333, 0.6667, 0.2005], ["Si", 0.8333, 0.1667, 0.2005], ["C", 0.1667, 0.6667, 0.2131], ["C", 0.3333, 0.0, 0.2131], ["C", 0.1667, 0.1667, 0.2131], ["C", 0.3333, 0.5, 0.2131], ["C", 0.5, 0.8333, 0.2131], ["C", 0.5, 0.3333, 0.2131], ["C", 0.6667, 0.6667, 0.2131], ["C", 0.8333, 0.0, 0.2131], ["C", 0.6667, 0.1667, 0.2131], ["C", 0.8333, 0.5, 0.2131], ["C", 0.0, 0.8333, 0.2131], ["C", 0.0, 0.3333, 0.2131], ["H", 0.1667, 0.6667, 0.2344], ["H", 0.3333, 0.0, 0.2344], ["H", 0.1667, 0.1667, 0.2344], ["H", 0.3333, 0.5, 0.2344], ["H", 0.5, 0.8333, 0.2344], ["H", 0.5, 0.3333, 0.2344], ["H", 0.6667, 0.6667, 0.2344], ["H", 0.8333, 0.0, 0.2344], ["H", 0.6667, 0.1667, 0.2344], ["H", 0.8333, 0.5, 0.2344], ["H", 0.0, 0.8333, 0.2344], ["H", 0.0, 0.3333, 0.2344], ["O", 0.3271, 0.0357, 0.9162], ["Nb", 0.6239, 0.6449, 0.6026], ["O", 0.8405, 0.3593, 0.8984], ["Nb", 0.9866, 0.1421, 0.9406], ["O", 0.8805, 0.4945, 0.6213], ["O", 0.8168, 0.5142, 0.9317], ["O", 0.8355, 0.8158, 0.8723], ["Nb", 0.1084, 0.2904, 0.8095], ["O", 0.5136, 0.0058, 0.578], ["O", 0.6363, 0.2569, 0.7884], ["O", 0.1004, 0.3978, 0.6243], ["O", 0.8761, 0.6651, 0.6678], ["O", 0.3269, 0.6858, 0.5784], ["O", 0.3017, 0.5631, 0.9109], ["Nb", 0.1731, 0.0413, 0.6051], ["O", 0.8118, 0.0275, 0.9252], ["O", 0.4401, 0.2972, 0.8128], ["O", 0.657, 0.6467, 0.9156], ["Nb", 0.821, 0.3356, 0.9376], ["O", 0.2247, 0.2129, 0.6208], ["O", 0.1599, 0.3416, 0.9659], ["O", 0.6785, 0.4726, 0.8766], ["O", 0.0034, 0.3347, 0.929], ["Ga", 0.1527, 0.0049, 0.9035], ["O", 0.9508, 0.33, 0.7966], ["O", 0.5703, 0.21, 0.8514], ["Ga", 0.6386, 0.5169, 0.9417], ["O", 0.8365, 0.6762, 0.9679], ["O", 0.2893, 0.4594, 0.8211], ["O", 0.5124, 0.5051, 0.9672], ["O", 0.7924, 0.669, 0.5792], ["O", 0.1393, 0.9855, 0.8678], ["O", 0.203, 0.7106, 0.6289], ["O", 0.0134, 0.8327, 0.9188], ["O", 0.6701, 0.6007, 0.8314], ["O", 0.1138, 0.6349, 0.9257], ["O", 0.5875, 0.0297, 0.813], ["O", 0.3103, 0.6467, 0.9672], ["Ga", 0.7904, 0.3024, 0.7081], ["O", 0.8492, 0.3184, 0.6525], ["O", 0.4996, 0.0065, 0.9665], ["O", 0.3445, 0.0235, 0.618], ["O", 0.4839, 0.8518, 0.9175], ["Ga", 0.968, 0.9492, 0.846], ["O", 0.0361, 0.9051, 0.6303], ["O", 0.6698, 0.164, 0.6156], ["O", 0.861, 0.1183, 0.6277], ["O", 0.7172, 0.3869, 0.6874], ["Nb", 0.8253, 0.3776, 0.7788], ["Nb", 0.67, 0.6463, 0.8793], ["O", 0.8336, 0.3642, 0.7417], ["Nb", 0.525, 0.2015, 0.6053], ["Nb", 0.3189, 0.817, 0.6049], ["O", 0.3483, 0.1676, 0.578], ["Nb", 0.4636, 0.1566, 0.9402], ["O", 0.8178, 0.2107, 0.852], ["O", 0.4941, 0.6474, 0.8702], ["O", 0.6502, 0.8281, 0.5774], ["O", 0.6492, 0.1584, 0.9286], ["Nb", 0.8617, 0.8126, 0.6487], ["O", 0.858, 0.952, 0.6693], ["O", 0.4382, 0.556, 0.6185], ["Ga", 0.8526, 0.6279, 0.8223], ["O", 0.0334, 0.0144, 0.5785], ["O", 0.7355, 0.8415, 0.6217], ["O", 0.8363, 0.1844, 0.9672], ["O", 0.6438, 0.3236, 0.5772], ["O", 0.0607, 0.1417, 0.8337], ["O", 0.5615, 0.9175, 0.8673], ["O", 0.1425, 0.8195, 0.9683], ["O", 0.9885, 0.4949, 0.9673], ["O", 0.5179, 0.5527, 0.7807], ["Ga", 0.2625, 0.4012, 0.6097], ["O", 0.5111, 0.8825, 0.6219], ["O", 0.3433, 0.1615, 0.968], ["O", 0.577, 0.3315, 0.6332], ["O", 0.2616, 0.7734, 0.869], ["O", 0.3145, 0.9852, 0.8227], ["Nb", 0.4815, 0.4933, 0.8127], ["O", 0.885, 0.4984, 0.8424], ["Nb", 0.4902, 0.1497, 0.8182], ["Nb", 0.6958, 0.0208, 0.8408], ["O", 0.8625, 0.559, 0.7891], ["O", 0.814, 0.1555, 0.6985], ["O", 0.8294, 0.1562, 0.579], ["O", 0.9786, 0.4545, 0.5789], ["O", 0.7074, 0.6067, 0.6327], ["Nb", 0.9978, 0.7013, 0.9428], ["O", 0.1528, 0.237, 0.7808], ["O", 0.1832, 0.854, 0.5797], ["O", 0.9986, 0.0218, 0.9678], ["O", 0.5085, 0.5038, 0.5754], ["O", 0.1139, 0.1425, 0.916], ["Nb", 0.92, 0.3411, 0.6127], ["O", 0.5214, 0.332, 0.9256], ["O", 0.7943, 0.9315, 0.8299], ["O", 0.0076, 0.8061, 0.8302], ["Ga", 0.8427, 0.1324, 0.6643], ["Nb", 0.4086, 0.7534, 0.8866], ["Nb", 0.7646, 0.3574, 0.8658], ["O", 0.6696, 0.3264, 0.9675], ["Nb", 0.7684, 0.4636, 0.6524], ["O", 0.1828, 0.3417, 0.5771], ["Nb", 0.6886, 0.9901, 0.6051], ["Ga", 0.6275, 0.9622, 0.9427], ["O", 0.6566, 0.8491, 0.9669], ["Nb", 0.1882, 0.5196, 0.9401], ["Ga", 0.1874, 0.867, 0.8486]]}, "structure_after_r2scan": {"lattice_angstrom": [[9.228, 5.328, 0.0], [-9.228, 5.328, 0.0], [0.0, 0.0, 50.231]], "sites_fractional": [["Si", 0.9965, 0.4916, 0.5473], ["Si", 0.1676, 0.8339, 0.5465], ["Si", 0.0054, 0.0018, 0.5457], ["Si", 0.1712, 0.3355, 0.5455], ["Si", 0.332, 0.6684, 0.5457], ["Si", 0.3366, 0.1674, 0.5446], ["Si", 0.5003, 0.4996, 0.5434], ["Si", 0.6635, 0.8313, 0.5442], ["Si", 0.5032, 0.002, 0.5452], ["Si", 0.6649, 0.3327, 0.5446], ["Si", 0.8262, 0.6659, 0.5473], ["Si", 0.8354, 0.1662, 0.5461], ["C", 0.1626, 0.664, 0.5344], ["C", 0.3344, 0.9992, 0.533], ["C", 0.1696, 0.1676, 0.5329], ["C", 0.3344, 0.5032, 0.5328], ["C", 0.4991, 0.8341, 0.5327], ["C", 0.4999, 0.3327, 0.532], ["C", 0.6658, 0.6676, 0.532], ["C", 0.8349, 0.9988, 0.534], ["C", 0.6697, 0.1678, 0.533], ["C", 0.8331, 0.5011, 0.5346], ["C", 0.9988, 0.8313, 0.5345], ["C", 0.0011, 0.3305, 0.5332], ["Si", 0.1653, 0.6658, 0.4961], ["Si", 0.3334, 0.9995, 0.4955], ["Si", 0.1672, 0.1668, 0.4954], ["Si", 0.3332, 0.5009, 0.4954], ["Si", 0.4994, 0.8332, 0.4953], ["Si", 0.4997, 0.3328, 0.4949], ["Si", 0.6668, 0.667, 0.495], ["Si", 0.834, 1.0, 0.4957], ["Si", 0.6674, 0.1669, 0.4954], ["Si", 0.8337, 0.5006, 0.4962], ["Si", 0.9995, 0.8324, 0.4961], ["Si", 0.9999, 0.3326, 0.4957], ["C", 0.1667, 0.5, 0.483], ["C", 0.3333, 0.8333, 0.483], ["C", 0.1667, 1.0, 0.483], ["C", 0.3333, 0.3333, 0.483], ["C", 0.5, 0.6667, 0.483], ["C", 0.5, 0.1667, 0.483], ["C", 0.6667, 0.5, 0.483], ["C", 0.8333, 0.8333, 0.483], ["C", 0.6667, 1.0, 0.483], ["C", 0.8333, 0.3333, 0.483], ["C", 0.0, 0.6667, 0.483], ["C", 0.0, 0.1667, 0.483], ["Si", 0.1667, 0.5, 0.4453], ["Si", 0.3333, 0.8333, 0.4453], ["Si", 0.1667, 1.0, 0.4453], ["Si", 0.3333, 0.3333, 0.4453], ["Si", 0.5, 0.6667, 0.4453], ["Si", 0.5, 0.1667, 0.4453], ["Si", 0.6667, 0.5, 0.4453], ["Si", 0.8333, 0.8333, 0.4453], ["Si", 0.6667, 1.0, 0.4453], ["Si", 0.8333, 0.3333, 0.4453], ["Si", 0.0, 0.6667, 0.4453], ["Si", 0.0, 0.1667, 0.4453], ["C", 0.1667, 0.6667, 0.4328], ["C", 0.3333, 0.0, 0.4328], ["C", 0.1667, 0.1667, 0.4328], ["C", 0.3333, 0.5, 0.4328], ["C", 0.5, 0.8333, 0.4328], ["C", 0.5, 0.3333, 0.4328], ["C", 0.6667, 0.6667, 0.4328], ["C", 0.8333, 0.0, 0.4328], ["C", 0.6667, 0.1667, 0.4328], ["C", 0.8333, 0.5, 0.4328], ["C", 0.0, 0.8333, 0.4328], ["C", 0.0, 0.3333, 0.4328], ["Si", 0.1667, 0.6667, 0.3952], ["Si", 0.3333, 0.0, 0.3952], ["Si", 0.1667, 0.1667, 0.3952], ["Si", 0.3333, 0.5, 0.3952], ["Si", 0.5, 0.8333, 0.3952], ["Si", 0.5, 0.3333, 0.3952], ["Si", 0.6667, 0.6667, 0.3952], ["Si", 0.8333, 0.0, 0.3952], ["Si", 0.6667, 0.1667, 0.3952], ["Si", 0.8333, 0.5, 0.3952], ["Si", 0.0, 0.8333, 0.3952], ["Si", 0.0, 0.3333, 0.3952], ["C", 1.0, 0.5, 0.3828], ["C", 0.1667, 0.8333, 0.3828], ["C", 0.0, 0.0, 0.3828], ["C", 0.1667, 0.3333, 0.3828], ["C", 0.3333, 0.6667, 0.3828], ["C", 0.3333, 0.1667, 0.3828], ["C", 0.5, 0.5, 0.3828], ["C", 0.6667, 0.8333, 0.3828], ["C", 0.5, 1.0, 0.3828], ["C", 0.6667, 0.3333, 0.3828], ["C", 0.8333, 0.6667, 0.3828], ["C", 0.8333, 0.1667, 0.3828], ["Si", 1.0, 0.5, 0.3451], ["Si", 0.1667, 0.8333, 0.3451], ["Si", 0.0, 0.0, 0.3451], ["Si", 0.1667, 0.3333, 0.3451], ["Si", 0.3333, 0.6667, 0.3451], ["Si", 0.3333, 0.1667, 0.3451], ["Si", 0.5, 0.5, 0.3451], ["Si", 0.6667, 0.8333, 0.3451], ["Si", 0.5, 1.0, 0.3451], ["Si", 0.6667, 0.3333, 0.3451], ["Si", 0.8333, 0.6667, 0.3451], ["Si", 0.8333, 0.1667, 0.3451], ["C", 0.1667, 0.6667, 0.3325], ["C", 0.3333, 0.0, 0.3325], ["C", 0.1667, 0.1667, 0.3325], ["C", 0.3333, 0.5, 0.3325], ["C", 0.5, 0.8333, 0.3325], ["C", 0.5, 0.3333, 0.3325], ["C", 0.6667, 0.6667, 0.3325], ["C", 0.8333, 0.0, 0.3325], ["C", 0.6667, 0.1667, 0.3325], ["C", 0.8333, 0.5, 0.3325], ["C", 0.0, 0.8333, 0.3325], ["C", 0.0, 0.3333, 0.3325], ["H", 0.1667, 0.6667, 0.3112], ["H", 0.3333, 0.0, 0.3112], ["H", 0.1667, 0.1667, 0.3112], ["H", 0.3333, 0.5, 0.3112], ["H", 0.5, 0.8333, 0.3112], ["H", 0.5, 0.3333, 0.3112], ["H", 0.6667, 0.6667, 0.3112], ["H", 0.8333, 0.0, 0.3112], ["H", 0.6667, 0.1667, 0.3112], ["H", 0.8333, 0.5, 0.3112], ["H", 0.0, 0.8333, 0.3112], ["H", 0.0, 0.3333, 0.3112], ["Si", 0.9978, 0.4975, 0.0004], ["Si", 0.1635, 0.831, 0.001], ["Si", 0.9988, 0.0024, 0.0004], ["Si", 0.1676, 0.3341, 0.9992], ["Si", 0.331, 0.6639, 0.0004], ["Si", 0.3347, 0.1659, 0.0005], ["Si", 0.5028, 0.5004, 0.9993], ["Si", 0.6644, 0.8355, 0.9989], ["Si", 0.4982, 0.9985, 0.9996], ["Si", 0.6672, 0.3317, 0.0003], ["Si", 0.8319, 0.6669, 0.0005], ["Si", 0.8337, 0.1693, 0.0], ["C", 0.1648, 0.6648, 0.0127], ["C", 0.3317, 0.9978, 0.0124], ["C", 0.168, 0.168, 0.012], ["C", 0.3344, 0.4989, 0.0119], ["C", 0.4969, 0.832, 0.0121], ["C", 0.501, 0.333, 0.0125], ["C", 0.6668, 0.6692, 0.012], ["C", 0.8321, 0.0014, 0.0122], ["C", 0.6656, 0.1651, 0.0125], ["C", 0.8327, 0.4997, 0.0126], ["C", 0.9984, 0.8347, 0.0125], ["C", 0.0012, 0.3336, 0.0125], ["Si", 0.1663, 0.666, 0.0502], ["Si", 0.3332, 0.9994, 0.0501], ["Si", 0.167, 0.1673, 0.0499], ["Si", 0.3335, 0.4995, 0.0498], ["Si", 0.4993, 0.833, 0.0498], ["Si", 0.5004, 0.3334, 0.05], ["Si", 0.6666, 0.6673, 0.0497], ["Si", 0.8328, 0.0002, 0.0499], ["Si", 0.6664, 0.1662, 0.05], ["Si", 0.833, 0.4997, 0.0502], ["Si", 0.9993, 0.8336, 0.0501], ["Si", 0.0003, 0.3333, 0.0501], ["C", 0.1667, 0.5, 0.0625], ["C", 0.3333, 0.8333, 0.0625], ["C", 0.1667, 1.0, 0.0625], ["C", 0.3333, 0.3333, 0.0625], ["C", 0.5, 0.6667, 0.0625], ["C", 0.5, 0.1667, 0.0625], ["C", 0.6667, 0.5, 0.0625], ["C", 0.8333, 0.8333, 0.0625], ["C", 0.6667, 1.0, 0.0625], ["C", 0.8333, 0.3333, 0.0625], ["C", 0.0, 0.6667, 0.0625], ["C", 0.0, 0.1667, 0.0625], ["Si", 0.1667, 0.5, 0.1003], ["Si", 0.3333, 0.8333, 0.1003], ["Si", 0.1667, 1.0, 0.1003], ["Si", 0.3333, 0.3333, 0.1003], ["Si", 0.5, 0.6667, 0.1003], ["Si", 0.5, 0.1667, 0.1003], ["Si", 0.6667, 0.5, 0.1003], ["Si", 0.8333, 0.8333, 0.1003], ["Si", 0.6667, 1.0, 0.1003], ["Si", 0.8333, 0.3333, 0.1003], ["Si", 0.0, 0.6667, 0.1003], ["Si", 0.0, 0.1667, 0.1003], ["C", 0.1667, 0.6667, 0.1128], ["C", 0.3333, 0.0, 0.1128], ["C", 0.1667, 0.1667, 0.1128], ["C", 0.3333, 0.5, 0.1128], ["C", 0.5, 0.8333, 0.1128], ["C", 0.5, 0.3333, 0.1128], ["C", 0.6667, 0.6667, 0.1128], ["C", 0.8333, 0.0, 0.1128], ["C", 0.6667, 0.1667, 0.1128], ["C", 0.8333, 0.5, 0.1128], ["C", 0.0, 0.8333, 0.1128], ["C", 0.0, 0.3333, 0.1128], ["Si", 0.1667, 0.6667, 0.1504], ["Si", 0.3333, 0.0, 0.1504], ["Si", 0.1667, 0.1667, 0.1504], ["Si", 0.3333, 0.5, 0.1504], ["Si", 0.5, 0.8333, 0.1504], ["Si", 0.5, 0.3333, 0.1504], ["Si", 0.6667, 0.6667, 0.1504], ["Si", 0.8333, 0.0, 0.1504], ["Si", 0.6667, 0.1667, 0.1504], ["Si", 0.8333, 0.5, 0.1504], ["Si", 0.0, 0.8333, 0.1504], ["Si", 0.0, 0.3333, 0.1504], ["C", 1.0, 0.5, 0.1628], ["C", 0.1667, 0.8333, 0.1628], ["C", 0.0, 0.0, 0.1628], ["C", 0.1667, 0.3333, 0.1628], ["C", 0.3333, 0.6667, 0.1628], ["C", 0.3333, 0.1667, 0.1628], ["C", 0.5, 0.5, 0.1628], ["C", 0.6667, 0.8333, 0.1628], ["C", 0.5, 1.0, 0.1628], ["C", 0.6667, 0.3333, 0.1628], ["C", 0.8333, 0.6667, 0.1628], ["C", 0.8333, 0.1667, 0.1628], ["Si", 1.0, 0.5, 0.2005], ["Si", 0.1667, 0.8333, 0.2005], ["Si", 0.0, 0.0, 0.2005], ["Si", 0.1667, 0.3333, 0.2005], ["Si", 0.3333, 0.6667, 0.2005], ["Si", 0.3333, 0.1667, 0.2005], ["Si", 0.5, 0.5, 0.2005], ["Si", 0.6667, 0.8333, 0.2005], ["Si", 0.5, 1.0, 0.2005], ["Si", 0.6667, 0.3333, 0.2005], ["Si", 0.8333, 0.6667, 0.2005], ["Si", 0.8333, 0.1667, 0.2005], ["C", 0.1667, 0.6667, 0.2131], ["C", 0.3333, 0.0, 0.2131], ["C", 0.1667, 0.1667, 0.2131], ["C", 0.3333, 0.5, 0.2131], ["C", 0.5, 0.8333, 0.2131], ["C", 0.5, 0.3333, 0.2131], ["C", 0.6667, 0.6667, 0.2131], ["C", 0.8333, 0.0, 0.2131], ["C", 0.6667, 0.1667, 0.2131], ["C", 0.8333, 0.5, 0.2131], ["C", 0.0, 0.8333, 0.2131], ["C", 0.0, 0.3333, 0.2131], ["H", 0.1667, 0.6667, 0.2344], ["H", 0.3333, 0.0, 0.2344], ["H", 0.1667, 0.1667, 0.2344], ["H", 0.3333, 0.5, 0.2344], ["H", 0.5, 0.8333, 0.2344], ["H", 0.5, 0.3333, 0.2344], ["H", 0.6667, 0.6667, 0.2344], ["H", 0.8333, 0.0, 0.2344], ["H", 0.6667, 0.1667, 0.2344], ["H", 0.8333, 0.5, 0.2344], ["H", 0.0, 0.8333, 0.2344], ["H", 0.0, 0.3333, 0.2344], ["O", 0.3302, 0.0292, 0.9164], ["Nb", 0.6253, 0.6436, 0.6021], ["O", 0.8335, 0.336, 0.8968], ["Nb", 0.9939, 0.1375, 0.9401], ["O", 0.8699, 0.4901, 0.6187], ["O", 0.8267, 0.5026, 0.9305], ["O", 0.8435, 0.7866, 0.8706], ["Nb", 0.1486, 0.2345, 0.8009], ["O", 0.5133, 0.0071, 0.5781], ["O", 0.7128, 0.2497, 0.792], ["O", 0.1005, 0.3975, 0.6242], ["O", 0.886, 0.6545, 0.6662], ["O", 0.3279, 0.684, 0.5784], ["O", 0.3132, 0.5536, 0.9125], ["Nb", 0.1754, 0.0407, 0.6044], ["O", 0.8167, 0.0258, 0.9257], ["O", 0.4588, 0.2248, 0.793], ["O", 0.6805, 0.6376, 0.9181], ["Nb", 0.8247, 0.3249, 0.9369], ["O", 0.2254, 0.2107, 0.6206], ["O", 0.1613, 0.3359, 0.9659], ["O", 0.6857, 0.4572, 0.8724], ["O", 0.0085, 0.3307, 0.9284], ["Ga", 0.1553, 0.9911, 0.9027], ["O", 0.0086, 0.2936, 0.7892], ["O", 0.5819, 0.2058, 0.8452], ["Ga", 0.649, 0.5047, 0.9451], ["O", 0.8344, 0.6602, 0.9676], ["O", 0.3396, 0.404, 0.8069], ["O", 0.5119, 0.5, 0.9673], ["O", 0.7922, 0.6676, 0.5793], ["O", 0.1453, 0.9552, 0.8675], ["O", 0.2059, 0.7096, 0.6288], ["O", 0.0162, 0.8234, 0.9191], ["O", 0.697, 0.539, 0.8137], ["O", 0.1232, 0.6308, 0.9255], ["O", 0.6006, 0.9891, 0.8096], ["O", 0.313, 0.6451, 0.9676], ["Ga", 0.7954, 0.2919, 0.7046], ["O", 0.857, 0.3326, 0.6522], ["O", 0.4991, 0.0032, 0.9666], ["O", 0.3459, 0.02, 0.6177], ["O", 0.4964, 0.8468, 0.9169], ["Ga", 0.9807, 0.915, 0.8437], ["O", 0.0424, 0.8977, 0.629], ["O", 0.675, 0.1616, 0.6161], ["O", 0.8641, 0.1139, 0.6292], ["O", 0.7143, 0.3776, 0.687], ["Nb", 0.8836, 0.3545, 0.7754], ["Nb", 0.682, 0.625, 0.8822], ["O", 0.8569, 0.3411, 0.7383], ["Nb", 0.5265, 0.1945, 0.6045], ["Nb", 0.3198, 0.8154, 0.6044], ["O", 0.3482, 0.1653, 0.5777], ["Nb", 0.464, 0.1513, 0.9406], ["O", 0.818, 0.1811, 0.8511], ["O", 0.5092, 0.6269, 0.873], ["O", 0.6507, 0.8265, 0.5775], ["O", 0.6494, 0.1493, 0.9292], ["Nb", 0.8688, 0.7975, 0.6475], ["O", 0.8665, 0.9306, 0.6705], ["O", 0.4392, 0.5553, 0.6181], ["Ga", 0.8895, 0.5958, 0.8165], ["O", 0.0341, 0.0138, 0.5784], ["O", 0.7434, 0.8408, 0.6217], ["O", 0.839, 0.1826, 0.9671], ["O", 0.6458, 0.3196, 0.5772], ["O", 0.0869, 0.1024, 0.8288], ["O", 0.5736, 0.8923, 0.8653], ["O", 0.1425, 0.814, 0.9684], ["O", 0.9943, 0.493, 0.9672], ["O", 0.5509, 0.4928, 0.762], ["Ga", 0.2618, 0.3996, 0.6095], ["O", 0.5151, 0.8803, 0.6214], ["O", 0.3447, 0.1587, 0.968], ["O", 0.5725, 0.3218, 0.6326], ["O", 0.2736, 0.7475, 0.8695], ["O", 0.3378, 0.9577, 0.8244], ["Nb", 0.5215, 0.4294, 0.7939], ["O", 0.9111, 0.4789, 0.8421], ["Nb", 0.511, 0.1109, 0.8136], ["Nb", 0.7093, 0.9914, 0.8389], ["O", 0.9473, 0.5418, 0.7862], ["O", 0.8104, 0.1391, 0.6958], ["O", 0.8301, 0.1532, 0.5793], ["O", 0.9834, 0.4548, 0.579], ["O", 0.7058, 0.6031, 0.6328], ["Nb", 0.0035, 0.6921, 0.943], ["O", 0.1655, 0.1486, 0.7736], ["O", 0.1829, 0.8515, 0.5796], ["O", 0.9998, 0.0185, 0.9678], ["O", 0.5095, 0.4998, 0.5756], ["O", 0.1147, 0.1285, 0.9151], ["Nb", 0.9196, 0.3424, 0.6127], ["O", 0.5273, 0.3281, 0.9258], ["O", 0.8112, 0.9052, 0.8288], ["O", 0.0257, 0.7756, 0.8289], ["Ga", 0.8493, 0.0933, 0.6649], ["Nb", 0.4232, 0.7365, 0.8873], ["Nb", 0.7738, 0.3374, 0.8628], ["O", 0.6718, 0.3291, 0.9673], ["Nb", 0.765, 0.4529, 0.6516], ["O", 0.1828, 0.3384, 0.5772], ["Nb", 0.6939, 0.9875, 0.6056], ["Ga", 0.631, 0.9597, 0.9432], ["O", 0.6576, 0.8458, 0.967], ["Nb", 0.1949, 0.515, 0.9409], ["Ga", 0.2009, 0.8401, 0.8488]]}, "definitions": "The barrier for holes is the channel's valence edge less the insulator's, and that for electrons is the insulator's conduction edge less the channel's. By our own rule, the glass's valence edge passes over one filled level for every 20 anions, which in oxides usually puts it 0.2 to 0.7 eV under the highest, and with nitrogen can put it further. Its conduction edge passes over up to as many empty levels that are spread over fewer than ten atoms.", "run_times": ["r²SCAN and HSE06 on the channel's crystal (8 atoms): 8 s on 16 vCPUs (Intel Xeon).", "melt, quench and vibrations of the glass with PET-MAD, 6 runs (96 atoms): 2,056 to 3,158 s each on 4 vCPUs (AMD EPYC).", "r²SCAN relaxation of the glass in the DFT code, 6 runs (96 atoms): 209 to 588 s each on 16 vCPUs (AMD EPYC, Intel Xeon).", "levels of the glass in the DFT code, once with HSE06 and twice with dielectric-dependent PBE0, 6 runs (96 atoms): 271 to 577 s each on 16 vCPUs (AMD EPYC, Intel Xeon).", "melt and quench of the insulator on the channel with PET-MAD, 10 runs (276 atoms): 643 to 1,804 s each on 16 vCPUs (AMD EPYC, Intel Xeon).", "r²SCAN relaxation of the stack in the DFT code, 10 runs (372 atoms): 258 to 443 s each on 16 vCPUs (AMD EPYC, Intel Xeon)."]}